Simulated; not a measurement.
{"formula": "Ba2SnS3F2", "space_group": "Pnma", "property": "electric field gradients and quadrupole couplings", "method": {"name": "r²SCAN", "program": "dft", "known_error": "In our tests on 74 crystals, 83 quadrupole couplings of various elements lay typically 10% from the measured ones, and within 25% four times in five, though small ones can be far off."}, "notes": ["The gradients are for atoms at rest. Vzz is the tensor's principal value of largest size. A coupling is the size of eQVzz/h, for the isotope's tabulated quadrupole moment Q (Stone, IAEA, INDC(NDS)-0833, 2021). A site's number counts its element's sites in the structure's order.", "Spin–orbit coupling is left out, which can move the gradients at and beside Sn. In our tests it moved some heavy elements' by next to nothing, and Bi's in Bi₂Se₃ by over half.", "The remaining notes are on the crystal's structure and ground state.", "The gap in r²SCAN is typically 20 to 30% too narrow, by our tests."], "caution": "Some of these results are doubtful; see the notes after them.", "structure": {"cell": {"a": 6.255, "b": 19.333, "c": 6.361}, "sites": [["Ba", "8d", 0.247, 0.076, -0.0025], ["Sn", "4c", 0.3431, 0.25, 0.5838], ["S", "4c", 0.2368, 0.25, 0.9584], ["S", "8d", 0.2568, 0.6373, -0.0159], ["F", "8d", 0.0009, 0.4993, 0.2528]], "relaxed_in": "r²SCAN", "starting_structure": "a measured one from the Crystallography Open Database"}, "values": {"sites": {"Ba": {"Vzz_1e21_V_per_m2": 3.16, "asymmetry": 0.11, "isotope": "137Ba", "quadrupole_coupling_size_MHz": 18.0, "highest_NQR_line_MHz": 9.03}, "Sn": {"Vzz_1e21_V_per_m2": -17.2, "asymmetry": 0.14}, "S1": {"Vzz_1e21_V_per_m2": -14.0, "asymmetry": 0.49, "Vzz_axis": "along b", "isotope": "33S", "quadrupole_coupling_size_MHz": 23.4, "highest_NQR_line_MHz": 12.2}, "S2": {"Vzz_1e21_V_per_m2": 16.4, "asymmetry": 0.05, "Vzz_axis": "towards a neighbouring Sn", "isotope": "33S", "quadrupole_coupling_size_MHz": 27.5, "highest_NQR_line_MHz": 13.8}, "F": {"Vzz_1e21_V_per_m2": 0.167, "asymmetry": 0.96}}}, "ground_state": {"method": "r²SCAN", "program": "dft", "energy_above_hull_meV_per_atom": 0, "magnetic_order": "none"}, "notes_on_the_results": {"notes": ["By Löwdin's projections, S1's p orbital along the axis of Vzz holds 1.76 electrons, and the two across it 1.44 each on average; S2's p orbital along the axis of Vzz holds 1.29 electrons, and the two across it 1.72 each on average. These counts move charge from anions to cations, so they compare only between sites with like neighbours, and to about 0.03 electron. In our tests such counts followed large changes of a gradient, but not always those of about 10%.", "Where the asymmetry is near 1, Vzz's sign and axis say little."]}, "run_times": {"this_property": ["r²SCAN single point with electric field gradients (32 atoms, 50 k-points): 16 s on 16 vCPUs (AMD EPYC).", "r²SCAN single point (32 atoms, 50 k-points): 23 s on 16 vCPUs (AMD EPYC).", "Together these used 10 vCPU-minutes."]}}